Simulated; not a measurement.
{"formula": "Zn", "space_group": "C2/m", "property": "Bader charges", "method": {"name": "r²SCAN, with Bader's analysis of the density", "program": "our DFT code", "known_error": "In our tests on over 100 crystals, our DFT code's and VASP's mean charges of an element differed by 0.01 e in the median, and by about 0.3 e at most, in perchlorates, where our DFT code's match a calculation with all the electrons."}, "notes": ["A Bader charge is not an oxidation state: in a salt it's usually smaller, and in an alloy it also counts how the atoms share the space.", "Our own script averages the atoms' charges, and gives any maximum of the density on a bond between two like atoms of a non-metal or metalloid to those atoms.", "Electrons between the atoms, as in an electride, count as an atom's unless the density has a maximum there."], "values": {"mean_charges_e": {"Zn": 0.0}, "mean_basin_volumes_Å3": {"Zn": 14.4}}, "structure": {"cell": {"a": 5.131, "b": 2.638, "c": 6.817, "beta": 110.23}, "sites": [["Zn", "2a", 0, 0, 0], ["Zn", "4i", 0.2388, 0, 0.6636]], "relaxed_in": "r²SCAN", "starting_structure": "a calculated one from the Alexandria database"}, "ground_state": {"method": "r²SCAN", "program": "our DFT code", "energy_above_hull_meV_per_atom": 11, "magnetic_order": "none"}, "notes_on_the_results": {"notes": ["The remaining notes are on the crystal's structure and ground state.", "Another structure of this formula, a measured one (COD 9008522) in space group P6_3/mmc, lies 11 meV per atom below the crystal."]}, "run_times": {"this_property": ["Our DFT code, r²SCAN single point with Bader charges (3 atoms, 5,408 k-points): 11 s on 16 vCPUs (AMD EPYC)."]}}